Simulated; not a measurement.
{"formula": "VMo4Ir5", "space_group": "P4/mmm", "property": "orbital make-up of the electronic states", "method": {"name": "r²SCAN, with Löwdin's projections of the states", "program": "our DFT code", "known_error": "In our tests on 61 crystals, our DFT code and VASP agreed within 0.05 eV on a centre and 1 point on a share nine times in ten, but another choice of orbitals often changes a share by 10 to 60% of itself, and typically moves a centre by 0.1 eV, or by 0.3 for an early metal's d and 0.7 for a metal's p."}, "notes": ["Our DFT code projects the states on free atoms' orbitals, made orthogonal by Löwdin's method, and our own script averages over energy, so counts and shares are approximate.", "A shell's centre is the mean energy of the middle 80% of its filled states, over all its element's atoms, and its marks are the means around their 10% and 90% points. Its count includes its share of the bonds, so a formally empty shell has one too.", "Energies are from the Fermi level, and states are counted down to −12 eV, or −17 for V 3d and Mo 4d. A shell may have gaps between its marks, so its centre is a mean and needn't be a level. Weight in a distant band can pull a mark far out, and the centre too.", "Densities of states are of both spins, and are converged to about 5%, except beside narrow peaks and in dips. Those at the Fermi level are averaged over about 0.1 eV, so beside a steep edge they take in its tail.", "The rest of the states lies in shells that aren't named, such as most elements' outer s, or in no orbital, as between the atoms. Most metals' empty p shells aren't projected on, so their neighbours' counts and shares take in part of that weight.", "These states are calculated without spin–orbit coupling, which would split Ir 5d."], "caution": "The crystal's structure or ground state is in some doubt; see the notes after the results.", "structure": {"cell": {"a": 2.748, "c": 19.237}, "sites": [["V", "1a", 0, 0, 0], ["Mo", "2g", 0, 0, 0.1959], ["Mo", "2g", 0, 0, 0.3987], ["Ir", "1d", 0.5, 0.5, 0.5], ["Ir", "2h", 0.5, 0.5, 0.0948], ["Ir", "2h", 0.5, 0.5, 0.2973]], "relaxed_in": "r²SCAN", "starting_structure": "a calculated one from the Alexandria database"}, "values": {"filled_shells": {"V 3d": {"electrons_per_atom": 3.9, "centre_eV": -2.05, "lower_mark_eV": -5.1, "upper_mark_eV": -0.2}, "Mo 4d": {"electrons_per_atom": 5.2, "centre_eV": -3.05, "lower_mark_eV": -5.9, "upper_mark_eV": -0.7}, "Ir 5d": {"electrons_per_atom": 7.8, "centre_eV": -3.56, "lower_mark_eV": -5.8, "upper_mark_eV": -1.1}}, "states_at_the_fermi_level_per_eV_per_atom": 0.59, "mean_states_per_eV_per_atom_in_ranges_from_the_fermi_level": {"−1.5 to 0 eV": 0.93, "−0.3 to 0 eV": 0.76, "0 to 0.3 eV": 0.53, "0 to 1.5 eV": 0.78}, "shares_at_the_fermi_level_percent": {"Mo 4d": 38, "Ir 5d": 30, "V 3d": 22, "the rest": 10}, "states_at_the_fermi_level_per_eV_per_atom_of_its_element": {"V 3d": 1.33, "Mo 4d": 0.57, "Ir 5d": 0.35}}, "ground_state": {"method": "r²SCAN", "program": "our DFT code", "energy_above_hull_meV_per_atom": 30, "magnetic_order": "none", "kind_of_order_is_decided_in_this_method": false}, "notes_on_the_results": {"notes": ["Within 1.5 eV of the Fermi level the density of states, per eV and atom and averaged over about 0.1 eV, is highest (1.07) at the upper end of that range. Within 1.5 eV of the Fermi level it is lowest (0.52) at +0.30 eV.", "The remaining notes are on the crystal's structure and ground state.", "The magnetic order is undecided, since the lowest states are too close to rank with confidence."]}, "run_times": {"this_property": ["Our DFT code, r²SCAN single point with density of states (10 atoms, 507 k-points, 2,304-point k-mesh for the density of states): 23 s on 16 vCPUs (AMD EPYC)."]}}